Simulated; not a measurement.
{"material": "amorphous Ta₆₂Si₂₃B₈Ni₇", "nominal_atomic_percent": {"B": 8.0, "Ni": 7.0, "Si": 23.0, "Ta": 62.0}, "how_its_cells_were_made": "The learned potential PET-MAD-S 1.6 cooled 6 melts of about 100 atoms (starting temperature 4500 K) at 120 K/ps, with its pressure corrected to DFT's, to 45% of their starting temperature, and then to 300 K in a few ps. VASP, in r²SCAN at one k-point, without spin, then relaxed each glass's atoms and volume at 0 K. So fast a quench leaves more disorder than a real glass has, and the composition may really crystallise or unmix.", "cell": "Number 5 of 6. One cell's values scatter about the glass's.", "atoms_in_the_cell": {"B": 8, "Ni": 7, "Si": 23, "Ta": 62}, "structure": {"method": "A learned potential's quench, relaxed in r²SCAN by VASP.", "cubic_cell_side_angstrom": 11.599, "positions_angstrom": {"B": [[1.85, 1.66, 9.99], [1.13, 0.29, 10.68], [5.97, 6.68, 2.06], [5.49, 5.84, 5.57], [6.5, 4.45, 5.71], [8.93, 2.66, 9.47], [2.66, 9.27, 1.34], [3.8, 7.2, 9.82]], "Ni": [[9.27, 1.33, 3.86], [3.17, 5.95, 8.4], [4.06, 9.15, 5.84], [9.41, 6.17, 11.42], [10.27, 7.34, 6.02], [6.85, 9.46, 3.67], [9.32, 6.05, 4.12]], "Si": [[0.98, 7.78, 5.76], [0.98, 10.95, 8.75], [10.44, 9.59, 5.49], [2.43, 4.6, 0.49], [5.79, 0.92, 9.63], [8.57, 8.27, 4.68], [5.68, 11.37, 4.65], [6.12, 2.94, 0.47], [5.1, 11.47, 0.47], [9.75, 5.67, 7.41], [9.02, 3.87, 4.81], [1.32, 7.55, 1.44], [9.13, 5.31, 1.96], [6.42, 8.92, 5.88], [8.52, 10.09, 0.56], [3.2, 11.04, 7.14], [1.37, 1.66, 7.71], [10.57, 7.37, 9.72], [5.73, 7.26, 10.52], [2.49, 0.45, 3.64], [9.55, 1.52, 1.61], [6.03, 2.01, 7.39], [9.23, 1.76, 6.01]], "Ta": [[6.68, 10.27, 10.05], [3.79, 2.19, 8.55], [11.5, 8.91, 7.82], [6.96, 5.56, 0.43], [6.76, 2.19, 4.99], [11.1, 7.62, 3.37], [4.45, 4.03, 4.57], [9.82, 10.28, 9.76], [0.57, 2.48, 0.32], [8.21, 0.79, 8.21], [1.19, 9.52, 10.97], [2.65, 8.62, 8.13], [10.59, 8.44, 0.63], [3.62, 2.38, 11.45], [5.12, 7.41, 3.93], [10.94, 11.37, 0.43], [0.66, 6.14, 7.81], [6.67, 3.27, 9.63], [8.04, 0.94, 11.11], [3.98, 9.21, 11.04], [6.17, 8.82, 1.05], [2.2, 2.88, 2.59], [2.43, 0.14, 1.03], [7.58, 6.42, 6.33], [7.67, 3.01, 2.46], [2.52, 8.2, 3.68], [8.15, 11.02, 5.48], [0.03, 5.32, 0.88], [4.65, 4.53, 1.92], [5.73, 10.98, 7.36], [2.24, 3.89, 6.58], [4.81, 1.57, 2.58], [8.36, 7.76, 2.1], [8.12, 8.1, 10.57], [6.93, 5.34, 3.66], [8.51, 9.1, 7.6], [7.63, 5.84, 9.2], [2.16, 5.56, 3.26], [8.08, 3.69, 7.3], [10.81, 3.56, 2.85], [10.48, 4.63, 9.65], [4.46, 4.92, 10.46], [3.25, 6.47, 5.97], [0.05, 5.12, 5.2], [10.81, 0.04, 6.99], [1.61, 6.72, 10.43], [1.44, 10.42, 5.44], [0.83, 9.92, 2.5], [4.26, 10.18, 2.77], [7.18, 0.09, 2.42], [9.59, 10.22, 3.04], [3.4, 11.39, 9.75], [3.91, 7.02, 0.99], [0.06, 0.86, 2.85], [10.93, 1.56, 9.57], [1.62, 3.86, 9.52], [9.05, 3.52, 0.06], [5.39, 7.64, 7.97], [0.74, 2.1, 5.1], [3.78, 1.49, 5.67], [5.12, 4.59, 7.49], [10.99, 3.29, 7.3]]}}, "density": {"method": "The volume that VASP's r²SCAN gave after the learned potential's quench.", "known_error": "Against 31 measured amorphous metals it was 3% high on average, and its root-mean-square error in a change was 9%.", "g_per_cm3": 13.2}, "resistivity": {"method": "Calculated by the Kubo–Greenwood formula, in r²SCAN without spin, by our plane-wave PAW DFT code, at 500 eV on a shifted 3×3×3 mesh. The formula's delta function is broadened to a half-width of 0.1 eV at 1/e of its height. The conductivity is averaged over the axes. The structure is VASP's relaxed one, with no thermal motion, so the temperature enters only by the Fermi function. Spin–orbit coupling, localisation beyond the cell, and a real sample's impurities, voids and surfaces are left out.", "known_error": "It narrowly missed our bar on 93 measured amorphous metals with under 40% of Mn, Fe and Co. It was about 10% low on average, and the root-mean-square error of the logarithm was 26% (32% among films), against 53% for one constant. By a split made afterwards, the 71 that are based on transition metals give 21% against 28%, with 83% of clearly different pairs in the right order, where our bar is 85%. All ten that measure over 300 µΩ cm came out at 0.4 to 0.7 of that. Only one of the 93 held nitrogen, and none was a boride or phosphide of an early transition metal.", "cautions": ["Some of these results are doubtful; see the notes after them."], "at_300_k_microohm_cm": 207.0, "at_other_broadenings_microohm_cm": {"0.05 eV": 205.0, "0.2 eV": 189.0, "0.4 eV": 175.0}, "notes_on_the_results": {"cautions": ["In this cell, the program found no broadening at which the conductivity is level at 300 K.", "The ten checked alloys that were calculated at over 200 µΩ cm came out at 0.5 to 1.4 of their measured values, and mostly too low."]}}, "density_of_states": {"method": "Our sums over the same levels, in r²SCAN without spin, by our plane-wave PAW DFT code, each broadened by exp(−x²/s²) with s = 0.15 eV, and counting both spins.", "known_error": "It wasn't checked against measurements. A measured Sommerfeld coefficient is larger than the bare one, by the electrons' coupling to vibrations and spins.", "at_the_fermi_level_per_ev_and_atom": 0.51}, "run_times": ["r²SCAN ground state and Kubo–Greenwood sums in our DFT code (100 atoms): 243 s on 16 vCPUs (AMD EPYC)."]}